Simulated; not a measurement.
{"formula": "Ba6RhPtAg", "space_group": "P-31c", "property": "plasma frequency and Fermi velocity", "method": {"name": "r²SCAN", "program": "The DFT code and BoltzTraP2 26.3.1", "known_error": "In our tests on 28 metals, its plasma frequencies missed the measured ones by 13% in the median and were mostly too high, most of all in the magnets Fe and FeSn, at 1.7 and 2.6 times the measured."}, "notes": ["BoltzTraP2 interpolated the bands from 1700 irreducible k-points. The sums over the Fermi surface are at 300 K, without spin–orbit coupling. The plasma frequency is Drude's, unscreened. All electrons are taken to have one mean free path λ, which isn't calculated. Correlations that make electrons heavier are left out."], "values": {"plasma_frequency_eV": 1.91, "rms_fermi_velocity_1e5_m_per_s": 3.44, "resistivity_times_mean_free_path_1e-16_ohm_m2": 50.0, "lowest_plasma_frequency_eV": 1.67, "highest_plasma_frequency_eV": 2.01, "resistivity_times_mean_free_path_along_best_axis_1e-16_ohm_m2": 46.2, "resistivity_times_mean_free_path_along_worst_axis_1e-16_ohm_m2": 59.8}, "structure": {"cell": {"a": 7.879, "c": 15.285}, "sites": [["Ba", "12i", 0.007, 0.3527, 0.1363], ["Rh", "2c", "1/3", "2/3", 0.25], ["Pt", "2d", "2/3", "1/3", 0.25], ["Ag", "2b", 0, 0, 0]], "relaxed_in": "r²SCAN", "starting_structure": "a calculated one from the Alexandria database"}, "ground_state": {"method": "r²SCAN", "program": "dft", "energy_above_hull_meV_per_atom": 20, "magnetic_order": "none"}, "notes_on_the_results": {"notes": ["The plasma frequency is 2.01 eV in the ab plane and 1.67 along c, with a root mean square of 1.91. On their own k-mesh, these sums have 0.54 states per eV and atom at the Fermi level.", "The resistivity times λ is 46.2 × 10⁻¹⁶ Ω m² in the ab plane and 59.8 along c, with a harmonic mean of 50.0."]}, "run_times": {"this_property": ["r²SCAN single point with band energies, 12 runs (18 atoms, 75 k-points): from 16 s (bands at 17 k-points) to 2.4 min (bands at 850 k-points) on 16 vCPUs (AMD EPYC), summing to 15 min.", "BoltzTraP2, band interpolation and Boltzmann transport, 6 runs (18 atoms): from 2 s (8 bands, 17 irreducible k-points) to 22 s (10 bands, 1,700 irreducible k-points) on 4 vCPUs (AMD EPYC), summing to 38 s.", "Together these used 4.1 vCPU-hours."]}}